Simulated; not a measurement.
{"formula": "Cr2CoPt8", "space_group": "C2/m", "property": "magnetic ground state among collinear orders", "method": {"name": "r²SCAN", "program": "dft", "known_error": "On metals of V to Ni other than oxides and halides in our tests, it told rightly whether a magnet has a net moment or is an antiferromagnet in 82 of 96, made strong magnets' net moments 14% too large on average, and gave moments to 13 of 22 that have no magnetic order. Its competing phases and elements may have used any of our builds. Put on one zero, their energies agreed within 0.13 meV per atom in nine of ten, but about one magnetic run in fifty ended in another state."}, "notes": ["The moments are spins alone, and a site's is that within a sphere whose radius is about 0.4 of its atom's shortest bond.", "A label such as Pt1 counts that element's sites, in the structure's order.", "The values with spin–orbit coupling rest on a further run, with no atom moved and the spins started along c. All the others leave it out.", "r²SCAN puts the magnetic metals Cr, Fe and Co too low in energy beside many of their compounds, so one that has been made can seem unstable, most of all where that element is among its competing phases.", "Plain r²SCAN's moments in the antiferromagnetic metals that we tested were about right where the measured ones are large, but 1 to 2 μB too high where those are about 2 μB or less. Plain r²SCAN also gives moments, small or large, to many metals that have no magnetic order."], "caution": "Some of these results are doubtful; see the notes after them.", "structure": {"cell": {"a": 13.957, "b": 3.906, "c": 6.176, "beta": 106.14}, "sites": [["Cr", "4i", 0.2746, 0, 0.3606], ["Co", "2a", 0, 0, 0], ["Pt", "4i", 0.0964, 0, 0.451], ["Pt", "4i", 0.1807, 0, 0.9198], ["Pt", "4i", 0.3608, 0, 0.8095], ["Pt", "4i", 0.4532, 0, 0.272]], "relaxed_in": "r²SCAN", "starting_structure": "a calculated one from the Alexandria database"}, "values": {"magnetic_order": "antiferromagnetic", "kind_of_order_is_decided_in_this_method": true, "net_moment_μB_per_formula_unit": 0.0, "site_moments_μB": {"Cr": [2.99, -2.99], "Co": [2.26, -2.26], "Pt1": [0.11, -0.11], "Pt2": [0.08, -0.08], "Pt3": [0.18, -0.18], "Pt4": [0.16, -0.16]}, "with_spin_orbit": {"sizes_of_spin_moments_μB": {"Cr": 2.98, "Co": 2.24, "Pt": 0.12}}, "without_it_on_the_same_k_points": {"sizes_of_spin_moments_μB": {"Cr": 2.99, "Co": 2.26, "Pt": {"from": 0.08, "to": 0.19}}}, "list_of_orders": [{"order": "spins opposed in all of the Cr–Cr pairs at 2.89 Å, half of the Co–Cr pairs at 3.89 Å and all of the Cr–Cr pairs at 4.65 Å", "energy_meV_per_magnetic_atom": -117}, {"order": "the ground state's order (spins opposed in all of the Cr–Cr pairs at 2.89 Å, none of the Co–Cr pairs at 3.89 Å and all of the Cr–Cr pairs at 4.65 Å)", "energy_meV_per_magnetic_atom": -117}, {"order": "spins opposed in all of the Cr–Cr pairs at 2.89 Å, all of the Co–Cr pairs at 3.89 Å and none of the Cr–Cr pairs at 4.65 Å", "energy_meV_per_magnetic_atom": -88}, {"order": "Co opposed to Cr (spins opposed in none of the Cr–Cr pairs at 2.89 Å, all of the Co–Cr pairs at 3.89 Å and none of the Cr–Cr pairs at 4.65 Å)", "energy_meV_per_magnetic_atom": -30}, {"order": "parallel spins", "energy_meV_per_magnetic_atom": 0}]}, "ground_state": {"method": "r²SCAN", "program": "dft", "energy_above_hull_meV_per_atom": 46}, "notes_on_the_results": {"notes": ["By their coarse meshes of k-points, the list's energies can be several meV off.", "Spins are opposed in all of the Cr–Cr pairs at 2.81 Å and in none of the Co–Cr pairs at 3.86 Å. The spins form alternating (010) layers, 2.0 Å apart.", "This is the lowest state found from 14 collinear starts. The list's distances and energies, per Cr or Co atom, are from rougher runs with fewer k-points, on the structure relaxed from parallel spins. With the two compared states relaxed and with the full k-points, this state lies 131 meV per Cr or Co atom below parallel spins. The order that is lowest in the list ends 6.7 meV per Cr or Co atom above this one. The list leaves out further states, from −83 up."]}}